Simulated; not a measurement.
{"formula": "Sc3AsO7", "space_group": "C222_1", "property": "band gap under pressure", "method": {"name": "r²SCAN, from cells of slightly less and more volume with the shape and atoms relaxed, at 0 K", "program": "dft", "known_error": "In our tests of r²SCAN on nine mostly stiff crystals without moments, the gap's dE/d ln V was on average 1.0 eV from the measured one and its dE/dP 7 meV per GPa, though a soft crystal's error per GPa can be many times that."}, "notes": ["The remaining notes are on the crystal's structure and ground state.", "The gap in r²SCAN is typically 20 to 30% too narrow, by our tests."], "caution": "Some of these results are doubtful; see the notes after them.", "values": {"gap_slope_with_pressure_meV_per_GPa": null, "gap_slope_with_log_volume_eV": null, "least_direct_gap_slope_with_log_volume_eV": null, "hydrostatic_bulk_modulus_GPa": 184}, "structure": {"cell": {"a": 6.989, "b": 9.729, "c": 6.885}, "sites": [["Sc", "4a", 0.0318, 0, 0], ["Sc", "8c", 0.2326, 0.268, 0.7546], ["As", "4a", 0.5018, 0, 0], ["O", "4b", 0, 0.1285, 0.25], ["O", "4b", 0, 0.5646, 0.25], ["O", "4b", 0, 0.8576, 0.25], ["O", "8c", 0.1806, 0.3718, 0.0362], ["O", "8c", 0.1964, 0.3775, 0.4708]], "relaxed_in": "r²SCAN", "starting_structure": "a calculated one from the Alexandria database"}, "ground_state": {"method": "r²SCAN", "program": "dft", "energy_above_hull_meV_per_atom": 18, "band_gap_eV": 3.85, "magnetic_order": "none"}, "notes_on_the_results": {"notes": ["With 2% less and more volume (steps of 0.02 in ln V), and the shape and atoms relaxed, the pressure changes by +3.84 and −3.54 GPa, which is a bulk modulus of 184 GPa. Each 1% of volume changes a by 0.50%, b by 0.30% and c by 0.21%.", "The r²SCAN gap changes by +72 meV when squeezed and by −82 meV when stretched. Those make no single slope. The squeezed side alone gives a dE/d ln V of −3.59 eV and the stretched side −4.10, and neither counts as a result.", "The least direct gap changes by +12 meV when squeezed and by −77 meV when stretched. Those make no single slope. The squeezed side alone gives a dE/d ln V of −0.59 eV and the stretched side −3.86, and neither counts as a result."]}, "run_times": {"this_property": ["r²SCAN relaxation in a fixed cell, 6 runs (22 atoms, 192 k-points): from 19 s (2 steps) to 31 s (5 steps) on 16 vCPUs (AMD EPYC), summing to 2.5 min.", "r²SCAN single point with band energies, 3 runs (22 atoms, 48 k-points, bands at 39 k-points): 9 to 10 s each on 16 vCPUs (AMD EPYC), summing to 28 s.", "Together these used 47 vCPU-minutes."]}}